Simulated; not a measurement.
{"material": "amorphous La₅₉Hf₂₉Al₁₂ oxide", "family": "amorphous high-κ oxides", "design": {"base": "La", "second": "Hf", "second_percent": 29, "third": "Al", "third_percent": 12, "fourth": null, "fourth_percent": 0, "nitrogen": 0}, "nominal_atomic_percent": {"Al": 4.54, "Hf": 10.96, "La": 22.31, "O": 62.19}, "method": "One cell of this glass, which learned potentials quenched from the melt and DFT then relaxed. One cell's values scatter about the glass's. Springs kept the hot anions from pairing. So fast a quench leaves more disorder than a real glass has, and the composition may really crystallise or unmix. VASP then calculated the cells in r²SCAN+rVV10 at one k-point, without spin. A cell counts as relaxed if no force is over 0.15 eV/Å. A learned potential proposes how the ions follow a strain or a field, and directions in which it slides are pinned. That can leave one cell's modulus a fifth too high. The moduli are Voigt's averages, an upper bound. Neighbours are counted within 1.32 times the cation's usual distance to its three nearest anions, and their means are over the cations. The mean bond length averages each kind of bond's median. The formation energy is from the elements' crystals and molecules, whose runs had their own cutoff and k-meshes, with no correction. The electrons' responses are plain r²SCAN's. The spectrum is of independent electrons on a finer mesh, with the empty bands raised by HSE06's shift. Tauc's line is fitted where α is 30,000 to 200,000 per cm, and no gap is given where it ends well below the cells' lowest transitions. The index is at 633 nm, from ε∞ in a finite field, with that spectrum's dispersion.", "check_against_measurements": {"summary": "Against measurements on dense films and bulk glasses of oxides and oxynitrides, this method's mean error, and its root-mean-square error in a change, were: density 1% low and 5% (45 cases); Young's modulus 18% low and 21% (29 cases); index 1% high and 3% (34 cases); dielectric constant κ 3% low and 37% (76 cases); Tauc gap 13% low and 23% (31 cases, and 1 with no value). Over amorphous materials of all sorts, they were 1% high and 2% for 50 bond lengths, and 1% high and 13% for 53 coordination numbers. No formation energy or thermal conductivity was compared.", "properties": {"density": {"bar": "met", "least_change_taken_as_resolved": "12%"}, "Young's modulus": {"bar": "missed, with an error in a change of 21% (23% among films), against a bar of 11% and 64% for predicting no change", "least_change_taken_as_resolved": "26%"}, "refractive index": {"bar": "missed, with an error in a change of 4.1% among films, against a bar of 3.5% and 19% for predicting no change", "least_change_taken_as_resolved": "7%"}, "dielectric constant κ": {"bar": "missed, with an error in a change of 37% (45% among films), against a bar of 15% and 90% for predicting no change", "least_change_taken_as_resolved": "57%"}, "Tauc gap": {"bar": "missed, with an error in a change of 23%, against a bar of 9% and 39% for predicting no change", "least_change_taken_as_resolved": "26%"}, "mean bond length": {"bar": "missed, with an error in a change of 2.7% among films, against a bar of 2% and 22% for predicting no change", "least_change_taken_as_resolved": "4%"}, "mean coordination number": {"bar": "missed, with an error in a change of 13% (15% among films), against a bar of 10% and 69% for predicting no change", "least_change_taken_as_resolved": "17%"}}}, "known_limit": "In the comparison with measurements, five of nine films with much La or Zr had a calculated κ of 1.6 to 1.8 times the measured one, though two of LaLuO₃ had a third too little. So a rise in κ that comes from adding either may not be real.", "atoms_in_the_cell": {"Al": 4, "Hf": 11, "La": 22, "O": 61}, "density_g_per_cm3": 6.721, "youngs_modulus_gpa": 89.737, "mean_coordination": 6.216, "mean_bond_length_angstrom": 2.318, "formation_energy_ev_per_atom": -3.7, "static_dielectric_constant": 18.616, "refractive_index": 2.008, "tauc_gap_ev": 5.443, "bulk_modulus_gpa": 86.787, "shear_modulus_gpa": 33.795, "electronic_dielectric_constant": 3.918, "hse06_gap_between_levels_at_gamma_ev": 5.194, "failures": [], "structure_from_the_learned_potential": {"cubic_cell_side_angstrom": 11.486, "positions_angstrom": {"Al": [[4.574, 3.004, 2.159], [6.388, 8.888, 11.107], [11.327, 4.989, 7.099], [10.734, 3.192, 1.015]], "Hf": [[8.699, 4.426, 9.387], [2.99, 5.558, 5.898], [0.268, 0.446, 2.135], [11.416, 9.725, 9.186], [5.731, 3.429, 4.719], [10.518, 11.347, 4.939], [3.714, 2.415, 7.939], [11.447, 5.61, 10.656], [5.578, 10.563, 8.858], [1.741, 10.82, 6.775], [0.717, 8.464, 0.493]], "La": [[8.236, 9.703, 6.903], [2.192, 5.882, 2.419], [7.483, 5.388, 1.329], [2.794, 11.38, 10.62], [8.933, 0.013, 10.944], [10.558, 5.23, 3.518], [5.677, 5.666, 9.252], [7.681, 1.861, 7.242], [9.594, 8.727, 2.805], [6.079, 2.157, 10.626], [7.778, 5.732, 6.171], [4.688, 0.301, 5.081], [1.518, 2.447, 4.945], [11.398, 1.88, 8.534], [11.379, 7.9, 5.986], [5.841, 11.117, 1.795], [8.95, 7.766, 9.992], [2.452, 7.455, 8.975], [4.792, 8.339, 6.177], [2.369, 9.43, 3.494], [2.327, 3.285, 11.352], [8.459, 1.859, 2.954]], "O": [[3.254, 10.008, 5.733], [0.081, 7.522, 9.94], [10.469, 9.55, 11.069], [3.001, 3.694, 6.609], [1.655, 4.845, 4.471], [6.188, 3.671, 2.603], [1.437, 1.022, 0.562], [1.791, 0.371, 3.434], [9.318, 5.683, 10.995], [2.909, 1.019, 6.598], [11.371, 7.381, 3.664], [6.015, 10.628, 6.876], [7.424, 1.156, 0.842], [7.081, 4.272, 10.688], [4.061, 2.546, 3.811], [7.119, 0.517, 9.261], [4.222, 9.114, 8.462], [0.634, 9.986, 5.202], [4.048, 6.458, 7.521], [10.278, 1.489, 1.039], [5.454, 2.259, 6.436], [7.118, 9.257, 9.461], [9.825, 11.079, 2.977], [3.074, 7.247, 4.7], [0.621, 3.903, 1.914], [1.23, 8.976, 7.671], [1.287, 6.073, 7.067], [8.65, 6.519, 2.971], [6.471, 0.948, 3.687], [9.105, 2.495, 9.183], [4.608, 3.609, 9.375], [1.967, 5.518, 10.515], [6.351, 7.128, 11.142], [0.044, 3.334, 6.695], [0.411, 9.883, 1.898], [4.609, 10.103, 3.37], [5.15, 5.201, 5.275], [3.674, 4.361, 1.498], [9.591, 9.336, 5.046], [10.941, 1.645, 3.834], [11.326, 3.557, 10.876], [8.889, 0.364, 5.927], [2.173, 2.291, 9.249], [2.386, 8.017, 1.517], [9.319, 3.904, 1.856], [4.459, 0.761, 9.118], [10.021, 8.666, 8.023], [10.135, 11.267, 8.958], [7.722, 3.485, 5.031], [7.559, 9.505, 0.804], [7.31, 4.068, 7.889], [0.256, 0.694, 6.378], [7.891, 6.316, 8.595], [0.029, 6.607, 0.985], [10.6, 5.081, 8.72], [7.043, 7.883, 6.099], [5.113, 10.152, 11.023], [10.169, 5.741, 5.94], [4.477, 1.749, 0.88], [1.732, 9.339, 10.482], [1.28, 11.277, 8.772]]}}, "structure_relaxed_by_dft": {"cubic_cell_side_angstrom": 11.467, "positions_angstrom": {"Al": [[4.573, 2.967, 2.156], [6.361, 8.868, 11.096], [11.317, 4.978, 7.092], [10.725, 3.178, 1.003]], "Hf": [[8.682, 4.434, 9.37], [2.974, 5.551, 5.885], [0.279, 0.445, 2.132], [11.397, 9.702, 9.18], [5.711, 3.419, 4.719], [10.492, 11.331, 4.925], [3.707, 2.413, 7.921], [11.418, 5.607, 10.65], [5.565, 10.541, 8.841], [1.725, 10.807, 6.762], [0.724, 8.444, 0.501]], "La": [[8.229, 9.706, 6.912], [2.236, 5.868, 2.406], [7.455, 5.367, 1.33], [2.801, 11.365, 10.593], [8.921, 0.008, 10.94], [10.562, 5.248, 3.48], [5.673, 5.66, 9.21], [7.661, 1.858, 7.229], [9.558, 8.72, 2.782], [6.076, 2.153, 10.608], [7.784, 5.727, 6.126], [4.67, 0.296, 5.066], [1.519, 2.442, 4.925], [11.371, 1.883, 8.527], [11.34, 7.891, 5.981], [5.846, 11.08, 1.793], [8.919, 7.762, 10.013], [2.438, 7.434, 8.957], [4.791, 8.32, 6.142], [2.354, 9.392, 3.507], [2.325, 3.287, 11.321], [8.444, 1.871, 2.971]], "O": [[3.24, 9.982, 5.734], [0.074, 7.509, 9.934], [10.442, 9.522, 11.068], [3.01, 3.69, 6.577], [1.64, 4.844, 4.455], [6.183, 3.639, 2.597], [1.448, 1.018, 0.56], [1.8, 0.373, 3.441], [9.302, 5.672, 10.988], [2.887, 1.024, 6.584], [11.372, 7.403, 3.659], [6.003, 10.617, 6.866], [7.41, 1.148, 0.854], [7.072, 4.264, 10.677], [4.044, 2.541, 3.81], [7.106, 0.503, 9.254], [4.198, 9.098, 8.472], [0.629, 9.974, 5.181], [4.037, 6.454, 7.495], [10.274, 1.479, 1.021], [5.43, 2.259, 6.439], [7.1, 9.243, 9.455], [9.806, 11.065, 2.954], [3.073, 7.229, 4.671], [0.645, 3.882, 1.888], [1.212, 8.96, 7.655], [1.286, 6.065, 7.062], [8.624, 6.516, 2.981], [6.448, 0.942, 3.675], [9.075, 2.496, 9.165], [4.591, 3.612, 9.357], [1.962, 5.536, 10.536], [6.334, 7.109, 11.126], [0.065, 3.324, 6.695], [0.427, 9.874, 1.888], [4.611, 10.065, 3.376], [5.153, 5.202, 5.269], [3.696, 4.339, 1.492], [9.57, 9.341, 5.043], [10.92, 1.649, 3.816], [11.309, 3.549, 10.843], [8.86, 0.397, 5.89], [2.163, 2.285, 9.226], [2.396, 8.002, 1.506], [9.313, 3.896, 1.844], [4.456, 0.767, 9.087], [9.994, 8.653, 8.031], [10.111, 11.242, 8.947], [7.702, 3.472, 5.019], [7.56, 9.47, 0.801], [7.294, 4.073, 7.867], [0.236, 0.691, 6.366], [7.902, 6.304, 8.582], [0.0, 6.604, 1.009], [10.592, 5.072, 8.71], [7.039, 7.875, 6.115], [5.102, 10.145, 11.017], [10.166, 5.714, 5.921], [4.47, 1.717, 0.876], [1.728, 9.325, 10.467], [1.279, 11.259, 8.755]]}}, "run_times": ["melt and quench on the learned potential PET-MAD-S 1.6, 6 runs (98 to 103 atoms): 5,040 to 12,288 s each on 4 vCPUs (Intel Xeon).", "r²SCAN+rVV10 relaxation in VASP, 6 runs (98 to 103 atoms): 616 to 4,228 s each on 16 vCPUs (AMD EPYC, Intel Xeon).", "r²SCAN response to a field in VASP, 4 runs (98 to 103 atoms): 1,435 to 3,027 s each on 16 vCPUs (AMD EPYC, Intel Xeon).", "r²SCAN+rVV10 force constants in VASP, 4 runs (98 to 103 atoms): 805 to 1,762 s each on 16 vCPUs (AMD EPYC).", "r²SCAN+rVV10 elastic constants in VASP, 6 runs (98 to 103 atoms): 1,482 to 2,753 s each on 16 vCPUs (AMD EPYC, Intel Xeon).", "HSE06 levels in VASP, 4 runs (98 to 103 atoms): 347 to 615 s each on 16 vCPUs (AMD EPYC, Intel Xeon).", "r²SCAN optical spectrum in VASP, 4 runs (98 to 103 atoms): 705 to 1,487 s each on 16 vCPUs (AMD EPYC, Intel Xeon)."]}